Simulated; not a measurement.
{"material": "amorphous B₆₄Zn₃₆ oxide", "family": "silicate glasses and oxynitrides", "design": {"base": "B", "second": "Zn", "second_percent": 36, "third": null, "third_percent": 0, "fourth": null, "fourth_percent": 0, "nitrogen": 0}, "nominal_atomic_percent": {"B": 27.59, "O": 56.9, "Zn": 15.52}, "method": "One cell of this glass, which learned potentials quenched from the melt and DFT then relaxed. One cell's values scatter about the glass's. Springs kept the hot anions from pairing. So fast a quench leaves more disorder than a real glass has, and the composition may really crystallise or unmix. VASP then calculated the cells in r²SCAN+rVV10 at one k-point, without spin. A cell counts as relaxed if no force is over 0.15 eV/Å. A learned potential proposes how the ions follow a strain or a field, and directions in which it slides are pinned. That can leave one cell's modulus a fifth too high. The moduli are Voigt's averages, an upper bound. Neighbours are counted within 1.32 times the cation's usual distance to its three nearest anions, and their means are over the cations. The mean bond length averages each kind of bond's median. The formation energy is from the elements' crystals and molecules, whose runs had their own cutoff and k-meshes, with no correction. The electrons' responses are plain r²SCAN's. The spectrum is of independent electrons on a finer mesh, with the empty bands raised by HSE06's shift. Tauc's line is fitted where α is 30,000 to 200,000 per cm, and no gap is given where it ends well below the cells' lowest transitions. The index is at 633 nm, from ε∞ in a finite field, with that spectrum's dispersion.", "check_against_measurements": {"summary": "Against measurements on dense films and bulk glasses of oxides and oxynitrides, this method's mean error, and its root-mean-square error in a change, were: density 1% low and 5% (45 cases); Young's modulus 18% low and 21% (29 cases); index 1% high and 3% (34 cases); dielectric constant κ 3% low and 37% (76 cases); Tauc gap 13% low and 23% (31 cases, and 1 with no value). Over amorphous materials of all sorts, they were 1% high and 2% for 50 bond lengths, and 1% high and 13% for 53 coordination numbers. No formation energy or thermal conductivity was compared.", "properties": {"density": {"bar": "met", "least_change_taken_as_resolved": "12%"}, "Young's modulus": {"bar": "missed, with an error in a change of 21% (23% among films), against a bar of 11% and 64% for predicting no change", "least_change_taken_as_resolved": "26%"}, "refractive index": {"bar": "missed, with an error in a change of 4.1% among films, against a bar of 3.5% and 19% for predicting no change", "least_change_taken_as_resolved": "7%"}, "dielectric constant κ": {"bar": "missed, with an error in a change of 37% (45% among films), against a bar of 15% and 90% for predicting no change", "least_change_taken_as_resolved": "57%"}, "Tauc gap": {"bar": "missed, with an error in a change of 23%, against a bar of 9% and 39% for predicting no change", "least_change_taken_as_resolved": "26%"}, "mean bond length": {"bar": "missed, with an error in a change of 2.7% among films, against a bar of 2% and 22% for predicting no change", "least_change_taken_as_resolved": "4%"}, "mean coordination number": {"bar": "missed, with an error in a change of 13% (15% among films), against a bar of 10% and 69% for predicting no change", "least_change_taken_as_resolved": "17%"}}}, "atoms_in_the_cell": {"B": 28, "O": 58, "Zn": 16}, "density_g_per_cm3": 3.452, "youngs_modulus_gpa": 69.476, "mean_coordination": 3.614, "mean_bond_length_angstrom": 1.643, "formation_energy_ev_per_atom": -2.247, "static_dielectric_constant": 7.102, "refractive_index": 1.672, "bulk_modulus_gpa": 53.46, "shear_modulus_gpa": 27.067, "electronic_dielectric_constant": 2.753, "hse06_gap_between_levels_at_gamma_ev": 5.1, "failures": [], "structure_from_the_learned_potential": {"cubic_cell_side_angstrom": 10.453, "positions_angstrom": {"B": [[7.718, 8.966, 10.372], [10.357, 9.178, 1.364], [5.04, 5.215, 10.247], [5.36, 2.703, 9.645], [9.993, 9.6, 6.713], [1.927, 10.34, 0.685], [5.027, 9.326, 2.567], [8.64, 6.495, 6.706], [1.346, 5.418, 1.835], [3.798, 7.473, 9.442], [6.53, 2.409, 7.153], [9.324, 5.428, 1.704], [1.838, 3.805, 5.278], [0.968, 3.178, 7.477], [1.194, 1.87, 3.807], [8.933, 3.391, 7.622], [6.11, 6.456, 5.973], [10.289, 0.773, 0.076], [4.325, 0.878, 0.998], [5.1, 0.685, 6.074], [9.742, 0.61, 4.724], [1.525, 8.445, 5.612], [8.453, 7.731, 2.161], [5.334, 4.708, 4.324], [9.473, 8.121, 8.563], [1.302, 7.283, 9.259], [8.384, 2.063, 3.203], [6.769, 8.134, 4.044]], "O": [[10.11, 3.006, 7.024], [6.059, 1.706, 6.081], [9.479, 7.032, 7.591], [7.759, 3.067, 6.88], [5.11, 10.202, 7.094], [6.214, 5.556, 9.547], [4.076, 8.364, 2.539], [1.598, 4.354, 0.984], [6.127, 9.242, 3.447], [1.253, 5.959, 9.144], [3.219, 10.449, 0.844], [0.488, 1.252, 4.802], [4.25, 0.591, 5.037], [1.947, 3.227, 6.505], [7.973, 7.801, 3.545], [3.946, 6.201, 9.956], [1.294, 9.293, 1.388], [8.725, 3.219, 3.737], [6.521, 2.953, 0.041], [4.882, 6.516, 6.72], [1.338, 3.254, 8.768], [8.183, 8.019, 9.476], [0.187, 8.085, 9.39], [2.243, 6.37, 2.118], [5.218, 5.128, 1.235], [5.546, 3.473, 3.776], [1.682, 5.146, 5.133], [4.443, 3.855, 9.751], [2.548, 7.995, 9.288], [6.097, 7.605, 5.071], [7.619, 8.659, 1.287], [9.314, 10.244, 5.697], [7.255, 6.599, 6.915], [9.316, 9.383, 7.851], [1.202, 1.499, 2.535], [5.835, 2.409, 8.294], [7.473, 1.84, 2.178], [2.805, 8.049, 5.859], [4.273, 5.487, 4.024], [8.891, 4.112, 8.723], [8.871, 0.804, 3.651], [7.151, 10.154, 9.969], [6.278, 5.153, 5.243], [9.084, 5.772, 5.608], [4.099, 2.072, 1.857], [9.555, 1.809, 10.143], [2.029, 2.98, 4.149], [9.653, 10.179, 0.742], [1.194, 0.736, 10.36], [9.158, 4.37, 0.894], [5.269, 10.443, 1.773], [9.829, 8.205, 2.089], [4.895, 8.25, 9.032], [0.837, 9.162, 6.537], [0.072, 5.552, 2.467], [0.965, 8.018, 4.411], [4.787, 1.338, 10.125], [8.364, 6.37, 1.728]], "Zn": [[5.832, 3.354, 1.84], [2.313, 2.748, 1.636], [7.669, 4.595, 10.145], [7.729, 1.483, 0.114], [8.002, 4.198, 5.128], [2.104, 8.193, 2.84], [3.3, 6.178, 5.579], [6.541, 7.163, 8.661], [4.202, 6.334, 2.239], [0.129, 6.232, 4.471], [7.359, 10.348, 2.338], [10.397, 3.696, 10.011], [4.302, 1.971, 3.836], [4.416, 8.459, 6.817], [5.398, 10.284, 9.021], [2.606, 4.648, 9.435]]}}, "structure_relaxed_by_dft": {"cubic_cell_side_angstrom": 10.308, "positions_angstrom": {"B": [[7.702, 8.879, 10.228], [10.177, 8.913, 1.285], [4.912, 5.175, 10.283], [5.229, 2.688, 9.538], [10.064, 9.617, 6.778], [1.876, 10.095, 0.586], [4.929, 9.189, 2.605], [8.479, 6.449, 6.574], [1.25, 5.392, 1.792], [3.836, 7.463, 9.481], [6.43, 2.396, 7.079], [9.109, 5.197, 1.68], [1.791, 3.767, 5.107], [1.048, 3.122, 7.312], [1.155, 1.932, 3.491], [8.891, 3.359, 7.507], [5.952, 6.302, 6.093], [10.123, 0.526, 10.076], [4.241, 0.874, 1.025], [5.035, 0.673, 5.998], [9.704, 0.583, 4.653], [1.508, 8.421, 5.486], [8.245, 7.511, 2.096], [5.11, 4.593, 4.486], [9.436, 8.027, 8.434], [1.534, 7.254, 8.706], [8.3, 1.994, 3.188], [6.633, 7.952, 4.053]], "O": [[10.043, 2.921, 6.889], [5.993, 1.685, 5.997], [9.353, 7.189, 7.25], [7.69, 3.004, 6.847], [5.087, 10.019, 6.999], [6.088, 5.516, 9.582], [3.988, 8.23, 2.593], [1.507, 4.48, 0.768], [6.032, 9.101, 3.501], [1.825, 6.155, 7.913], [3.114, 0.03, 0.914], [0.618, 1.163, 4.501], [4.146, 0.558, 4.991], [2.017, 3.147, 6.322], [7.775, 7.518, 3.496], [3.826, 6.16, 9.962], [1.234, 9.118, 1.388], [8.669, 3.138, 3.737], [6.415, 2.922, 0.051], [4.757, 6.482, 6.856], [1.403, 3.275, 8.609], [8.194, 7.912, 9.341], [0.305, 7.629, 9.186], [2.141, 6.284, 2.221], [5.064, 5.042, 1.408], [5.412, 3.422, 3.839], [1.463, 5.066, 5.072], [4.302, 3.823, 9.732], [2.615, 8.016, 9.186], [5.97, 7.466, 5.125], [7.441, 8.477, 1.264], [9.343, 10.238, 5.778], [7.133, 6.452, 6.966], [9.493, 9.431, 7.992], [1.054, 1.751, 2.183], [5.652, 2.48, 8.16], [7.388, 1.805, 2.161], [2.789, 7.946, 5.471], [4.009, 5.341, 4.314], [8.91, 4.159, 8.569], [8.744, 0.716, 3.642], [7.083, 10.032, 9.81], [6.089, 5.012, 5.39], [8.856, 5.686, 5.497], [4.04, 2.078, 1.863], [9.428, 1.63, 9.773], [2.038, 2.991, 3.936], [9.473, 9.818, 0.512], [1.172, 0.451, 9.93], [8.975, 4.096, 0.921], [5.182, 10.295, 1.8], [9.628, 7.978, 2.047], [4.971, 8.201, 9.306], [1.036, 9.146, 6.538], [10.294, 5.401, 2.438], [0.735, 8.068, 4.388], [4.679, 1.321, 9.992], [8.151, 6.153, 1.624]], "Zn": [[5.817, 3.298, 1.911], [2.407, 2.912, 1.382], [7.58, 4.507, 9.914], [7.632, 1.482, 0.092], [7.8, 4.102, 5.052], [2.042, 8.116, 2.924], [2.926, 6.033, 6.108], [6.452, 7.106, 8.673], [4.069, 6.173, 2.526], [0.026, 6.216, 4.368], [7.228, 10.166, 2.316], [10.286, 3.443, 9.932], [4.067, 2.003, 3.844], [4.428, 8.406, 6.29], [5.276, 10.107, 8.932], [2.616, 4.737, 9.073]]}}, "run_times": ["melt and quench on the learned potential PET-MAD-S 1.6 (with VASP's single points, to correct its pressure), 4 runs (102 atoms): 2,417 to 5,220 s each on 16 vCPUs (AMD EPYC, Intel Xeon).", "r²SCAN+rVV10 relaxation in VASP, 6 runs (100 to 102 atoms): 446 to 4,279 s each on 16 vCPUs (AMD EPYC).", "r²SCAN response to a field in VASP, 4 runs (100 to 102 atoms): 914 to 3,742 s each on 16 vCPUs (AMD EPYC, Intel Xeon).", "r²SCAN+rVV10 force constants in VASP, 4 runs (100 to 102 atoms): 851 to 1,162 s each on 16 vCPUs (AMD EPYC, Intel Xeon).", "r²SCAN+rVV10 elastic constants in VASP, 5 runs (100 to 102 atoms): 1,306 to 2,323 s each on 16 vCPUs (AMD EPYC, Intel Xeon).", "HSE06 levels in VASP, 4 runs (100 to 102 atoms): 160 to 219 s each on 16 vCPUs (AMD EPYC).", "r²SCAN optical spectrum in VASP, 4 runs (100 to 102 atoms): 595 to 1,850 s each on 16 vCPUs (AMD EPYC).", "melt and quench on the learned potential PET-MAD-S 1.6 (with VASP's single points, to correct its pressure), 2 runs (100 atoms): 7,097 to 7,144 s each on 4 vCPUs (AMD EPYC).", "r²SCAN+rVV10 elastic constants in VASP, with no result: 1,970 s on 16 vCPUs (AMD EPYC)."]}